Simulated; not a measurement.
{"formula": "PbZrO3", "space_group": "Pba2", "property": "band gap under pressure", "method": {"name": "r²SCAN, from cells of slightly less and more volume with the shape and atoms relaxed, at 0 K", "program": "dft", "known_error": "In our tests of r²SCAN on nine mostly stiff crystals without moments, the gap's dE/d ln V was on average 1.0 eV from the measured one and its dE/dP 7 meV per GPa, though a soft crystal's error per GPa can be many times that."}, "notes": ["The slopes leave out spin–orbit coupling, which can change them.", "The remaining notes are on the crystal's structure and ground state.", "The gap in r²SCAN is typically 20 to 30% too narrow, by our tests.", "With spin–orbit coupling a gap in r²SCAN is usually too narrow, so it needn't be nearer the real one than the gap without."], "caution": "Some of these results are doubtful; see the notes after them.", "values": {"gap_slope_with_pressure_meV_per_GPa": null, "gap_slope_with_log_volume_eV": null, "least_direct_gap_slope_with_log_volume_eV": 2.01, "hydrostatic_bulk_modulus_GPa": 127}, "measured": ["Measured on PbZrO3 (orthorhombic (I), Pbam): bulk modulus 154 GPa (K0' fixed at 4, Birch-Murnaghan fit, X-ray diffraction).", "Measured on PbZrO3 (orthorhombic perovskite, Pbam): bulk modulus 154 GPa.", "Measured on PbZrO3 (Pbam): bulk modulus 102 GPa."], "structure": {"cell": {"a": 5.948, "b": 11.8, "c": 4.185}, "sites": [["Pb", "4c", 0.1912, 0.1344, 0], ["Zr", "4c", 0.2386, 0.3781, 0.4515], ["O", "2a", 0, 0, 0.3893], ["O", "2b", 0, 0.5, 0.4171], ["O", "4c", 0.0307, 0.2394, 0.4129], ["O", "4c", 0.2162, 0.8655, 0.9325]], "relaxed_in": "r²SCAN", "starting_structure": "a calculated one from the Materials Project"}, "ground_state": {"method": "r²SCAN", "program": "dft", "energy_above_hull_meV_per_atom": 37, "band_gap_eV": 3.51, "band_gap_with_spin_orbit_eV": 3.22, "magnetic_order": "none"}, "notes_on_the_results": {"notes": ["With 2% less and more volume (steps of 0.02 in ln V), and the shape and atoms relaxed, the pressure changes by +2.66 and −2.40 GPa, which is a bulk modulus of 127 GPa. Each 1% of volume changes a by 0.36%, b by 0.27% and c by 0.37%.", "The r²SCAN gap changes by −43 meV when squeezed and by +9 meV when stretched. Those make no single slope, as the bottom of the conduction bands moves to another k-point when stretched. The squeezed side alone gives a dE/d ln V of 2.13 eV and the stretched side 0.44, and neither counts as a result.", "The least direct gap changes by −43 meV when squeezed and by +38 meV when stretched, so its dE/d ln V is 2.01 eV and its dE/dP is −15.9 meV per GPa.", "The remaining notes are on the crystal's structure and ground state.", "The crystal's relaxation began in space group Pba2 with 40 atoms in the primitive cell, and ended within 0.03 Å of a smaller cell in that group."]}, "run_times": {"this_property": ["r²SCAN relaxation in a fixed cell, 6 runs (20 atoms, 140 k-points): from 15 s (1 step) to 42 s (6 steps) on 16 vCPUs (AMD EPYC), summing to 3.0 min.", "r²SCAN single point with band energies, 3 runs (20 atoms, 32 k-points): from 19 s to 21 s (both of those: bands at 23 k-points) on 4 vCPUs (AMD EPYC), summing to 60 s.", "Together these used 51 vCPU-minutes."]}}